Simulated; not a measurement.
{"material": "amorphous Sn₅₀In₃₀Ge₂₀ oxide", "nominal_atomic_percent": {"Ge": 7.02, "In": 10.53, "O": 64.91, "Sn": 17.54}, "how_its_cells_were_made": "The learned potential PET-MAD-S 1.6 cooled 6 melts of about 98 atoms (starting temperature 3400 to 3800 K) at 76 to 84 K/ps, with its pressure corrected to DFT's, to 45% of their starting temperature, and then to 300 K in a few ps. VASP, in r²SCAN+rVV10 without spin, then relaxed each glass's atoms and volume at 0 K. Springs kept the hot anions from pairing. So fast a quench leaves more disorder than a real glass has, and the composition may really crystallise or unmix.", "cell": "Number 4 of 6. One cell's values scatter about the glass's.", "atoms_in_the_cell": {"Ge": 7, "In": 10, "O": 63, "Sn": 17}, "structure": {"method": "A learned potential's quench, last relaxed in r²SCAN+rVV10 by our DFT code.", "cubic_cell_side_angstrom": 10.623, "positions_angstrom": {"Ge": [[2.24, 10.41, 9.26], [3.16, 3.93, 8.41], [0.2, 9.92, 6.79], [8.44, 2.72, 4.3], [4.49, 0.9, 7.41], [1.05, 6.73, 0.22], [5.3, 7.1, 9.1]], "In": [[9.71, 9.32, 9.92], [10.04, 4.66, 1.9], [6.35, 5.18, 2.27], [8.89, 5.56, 5.01], [0.44, 2.49, 10.0], [8.61, 1.35, 0.93], [3.12, 7.83, 6.54], [8.06, 1.41, 7.65], [8.06, 4.65, 9.74], [1.48, 0.27, 1.74]], "O": [[3.76, 4.22, 10.06], [1.51, 2.97, 5.89], [9.33, 3.22, 0.37], [0.82, 5.01, 0.44], [7.87, 8.93, 0.49], [6.93, 7.06, 3.15], [9.62, 4.94, 8.42], [2.18, 1.42, 9.73], [6.52, 4.12, 0.52], [4.26, 5.1, 1.97], [1.54, 9.16, 3.27], [9.12, 7.66, 8.58], [8.59, 1.34, 3.04], [10.34, 7.8, 0.7], [8.95, 3.57, 5.86], [1.38, 2.52, 1.4], [4.13, 1.29, 5.74], [3.76, 7.53, 8.48], [2.07, 7.0, 4.76], [7.66, 4.25, 3.71], [6.48, 8.42, 8.55], [7.09, 9.14, 5.49], [6.01, 3.42, 6.19], [6.57, 1.19, 0.55], [8.35, 5.77, 1.06], [7.12, 2.93, 8.86], [9.9, 6.45, 3.24], [2.3, 9.49, 0.17], [6.06, 5.6, 8.59], [0.28, 5.42, 6.19], [3.99, 9.33, 5.26], [3.52, 10.57, 2.63], [4.27, 2.44, 8.34], [3.3, 2.72, 3.43], [10.41, 0.38, 0.55], [5.99, 2.2, 3.3], [2.39, 7.02, 1.33], [1.45, 3.8, 8.55], [5.24, 7.24, 0.21], [9.21, 9.01, 3.05], [1.31, 6.99, 9.15], [4.67, 5.01, 4.52], [4.98, 9.93, 0.5], [9.04, 9.96, 7.3], [0.98, 8.22, 6.71], [0.66, 9.93, 8.63], [1.69, 0.13, 6.35], [8.31, 0.31, 9.55], [7.93, 1.33, 5.44], [10.02, 2.04, 8.11], [7.42, 6.22, 6.39], [4.29, 7.73, 2.92], [3.65, 4.99, 7.15], [5.04, 7.18, 5.87], [9.44, 7.5, 5.7], [6.38, 10.0, 3.2], [10.05, 3.41, 3.56], [6.08, 0.48, 8.06], [10.18, 9.95, 5.08], [3.61, 10.2, 8.18], [1.75, 4.72, 2.92], [4.28, 2.15, 0.89], [1.16, 1.06, 3.68]], "Sn": [[3.82, 8.39, 1.06], [1.36, 2.99, 3.96], [3.19, 6.06, 3.43], [10.61, 6.64, 7.73], [5.6, 5.34, 6.52], [0.2, 8.07, 4.26], [5.62, 8.39, 4.3], [6.58, 9.98, 9.91], [5.52, 2.83, 10.07], [3.01, 3.66, 1.37], [8.52, 7.59, 1.87], [8.27, 10.32, 4.26], [7.94, 8.15, 7.01], [2.56, 10.51, 4.54], [4.83, 2.95, 4.69], [5.27, 0.78, 2.11], [0.01, 3.61, 7.03]]}}, "density": {"method": "The volume that VASP's r²SCAN+rVV10 gave after the learned potential's quench.", "known_error": "It was 4% from the measured density (root mean square) in 45 oxide glasses and dense films.", "g_per_cm3": 6.49}, "thermal_conductivity": {"method": "Calculated by the harmonic theory of Allen and Feldman, in r²SCAN+rVV10 without spin, by our plane-wave PAW DFT code. That relaxed the cell's atoms again at its volume, to 0.003 eV/Å, and found its force constants by perturbation theory, at 500 eV and Γ. They were interpolated to 4×4×4 wavevectors, with the long-ranged forces of the Born charges. A mode's diffusivity sums its couplings to the others by the heat flux, and we gave that sum's delta function a Gaussian's standard deviation of 1.1 meV, which is four spacings of the lower half of the modes. The modes have Bose–Einstein statistics, and the structure is frozen at every temperature. Anharmonicity, the long free paths of sound waves, any electrons' heat and a film's interfaces are left out.", "known_error": "It usually reads low, and it failed its check on films. For about 55 bulk oxide glasses at room temperature, it gave a median 0.8 of the measured value, and 0.65 to 1.1 for eight in ten. About a quarter of those were measured as diffusivities, which we multiplied by our own heat capacities. For 19 oxide and nitride films the median was 0.8 too, but that range was 0.5 to 1.6, and it predicted the changes between one laboratory's films no better than assuming none. In–Zn and In–Ga–Zn oxides read 0.45 to 0.75, and no oxide of Hf or Zr could be checked. Other temperatures are nearly unchecked, and the cold values can be much lower still, as Si₃N₄'s was at 100 K.", "at_300_k_w_per_m_k": 0.755, "along_x_y_and_z_at_300_k_w_per_m_k": [0.779, 0.743, 0.744], "by_temperature_w_per_m_k": {"100 K": 0.409, "150 K": 0.547, "200 K": 0.642, "250 K": 0.709, "300 K": 0.755, "400 K": 0.813, "500 K": 0.845, "600 K": 0.864}}, "dielectric_response": {"method": "Perturbation theory in r²SCAN+rVV10 by our DFT code, on a shifted 2×2×2 mesh, with the ions' part from the harmonic modes at Γ. One soft mode can dominate that part in a cell.", "known_error": "These weren't themselves checked against measurements. In 356 oxide cells both constants were a median 2% above those of a method in VASP, whose static constant erred by about 25% against measured oxides. That one was 1.6 to 1.8 times too high for five of nine films with much La or Zr, and only 0.4 to 0.6 of the four highest measured constants, those of Nb₂O₅, SrTa₂O₆, LaLuO₃ and a bismuth borate.", "electronic_dielectric_constant": 4.25, "static_dielectric_constant": 17.1, "mean_born_charges_e": {"Ge": 3.59, "In": 3.44, "O": -2.06, "Sn": 4.12}}, "run_times": ["r²SCAN+rVV10 relaxation, perturbation theory with a field and Allen–Feldman sums in our DFT code (97 atoms): 637 s on 16 vCPUs (AMD EPYC)."]}